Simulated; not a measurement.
{"formula": "C2H6CuISe", "space_group": "P2_1/c", "property": "effective masses", "method": {"name": "r²SCAN+rVV10 without spin–orbit coupling or phonons, as the bare bands' conductivity masses, averaged over each edge's carriers at 300 K", "program": "The DFT code and BoltzTraP2 26.3.1", "known_error": "We have no test on bands as narrow as its holes', whose masses depend strongly on the functional, and whose real carriers often hop as small polarons, while in our tests the electrons' masses of 12 semiconductors were 8% off HSE06's."}, "notes": ["The layers lie in the bc plane.", "A carrier's mass is the harmonic mean over directions.", "The distance to the next band is the least at one k-point, among the states within 0.1 eV of the edge.", "Spin–orbit coupling on its heavy atoms can change the masses markedly.", "Coordinates of k are in the reciprocal axes of the conventional cell.", "The remaining notes are on the crystal's structure and ground state.", "r²SCAN binds monovalent Cu in halides too weakly against divalent Cu and the metal, by 0.3 to 0.5 eV for each Cu atom in our tests against measurement. So it makes the real CuCl, CuBr and CuI unstable, and halides with less Cu too stable.", "r²SCAN+rVV10 puts Cu's and Ag's filled d levels too high, so such a compound's gap is typically 0.6 to 1.1 eV too narrow, and can close."], "values": {"electron_mass_mₑ": 0.97, "electron_masses_by_direction_mₑ": {"at 15° from a": 0.54, "along b": 1.1, "at 15° from the normal to the ab plane": 3.1}, "electron_mass_within_layers_mₑ": 1.5, "electron_density_of_states_mass_mₑ": 1.3, "effective_density_of_conduction_states_at_300_K_per_cm3": 3.5e+19, "conduction_bottom_at": "Γ", "distance_to_the_next_conduction_band_eV": 0.1, "hole_mass_mₑ": 3.0, "hole_masses_by_direction_mₑ": {"at 2° from c": 1.8, "at 2° from the normal to the bc plane": 3.0, "along b": 8.6}, "hole_mass_within_layers_mₑ": 3.0, "hole_density_of_states_mass_mₑ": 4.3, "effective_density_of_valence_states_at_300_K_per_cm3": 2.3e+20, "valence_top_at": "zone-boundary point k = (0.5, 0, 0)", "distance_to_the_next_valence_band_eV": 0.0}, "structure": {"cell": {"a": 7.594, "b": 7.024, "c": 10.885, "beta": 91.45}, "sites": [["Cu", "4e", 0.0037, 0.0457, 0.3814], ["C", "4e", 0.212, 0.6233, 0.381], ["C", "4e", 0.3543, 0.638, 0.6958], ["H", "4e", 0.1003, 0.5787, 0.4345], ["H", "4e", 0.2741, 0.5012, 0.3384], ["H", "4e", 0.3049, 0.7058, 0.4371], ["H", "4e", 0.337, 0.5271, 0.6268], ["H", "4e", 0.4171, 0.7363, 0.1581], ["H", "4e", 0.4266, 0.5834, 0.7761], ["Se", "4e", 0.1208, 0.7095, 0.7514], ["I", "4e", 0.2606, 0.1426, 0.5281]], "relaxed_in": "r²SCAN+rVV10", "starting_structure": "a calculated one from the Materials Project"}, "ground_state": {"method": "r²SCAN+rVV10", "program": "dft", "energy_above_hull_meV_per_atom": 60, "magnetic_order": "none"}, "run_times": {"this_property": ["r²SCAN+rVV10 single point with band energies, 7 runs (44 atoms, 18 k-points): from 7 s (bands at 1 k-point) to 70 s (bands at 320 k-points) on 16 vCPUs (AMD EPYC), summing to 4.8 min.", "BoltzTraP2, band interpolation and Boltzmann transport (44 atoms, 6 bands, 622 irreducible k-points): 16 s on 4 vCPUs (AMD EPYC).", "Together these used 79 vCPU-minutes."]}}